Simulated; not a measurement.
{"formula": "LuRuH4", "space_group": "Ama2", "property": "Mössbauer parameters", "of": {"nucleus": "99Ru"}, "method": {"name": "r²SCAN", "program": "dft", "known_error": "In our tests its isomer shifts missed 11 measured ones by 0.06 mm/s on average, of a range of 1.9."}, "notes": ["The parameters are for atoms at rest. Velocities are for the γ ray of 89.4 keV. The coupling is eQVzz, for the excited level's tabulated quadrupole moment Q of +231 mb (Stone, IAEA, INDC(NDS)-0833, 2021).", "The isomer shift is against Ru metal, from the density at the nucleus by a straight line that is fitted to the measured shifts of 11 sites. Four of those are complex ions, which we calculated in salts of our own choice. We haven't compared this nucleus's calculated couplings with measured ones.", "Spin–orbit coupling is left out, which can move the gradients at and beside Lu. In our tests it moved some heavy elements' by next to nothing, and Bi's in Bi₂Se₃ by over half."], "caution": "Some of these results are doubtful; see the notes after them.", "values": {"sites": {"Ru": {"isomer_shift_mm_per_s": -0.3, "quadrupole_coupling_mm_per_s": 0.19, "Vzz_1e21_V_per_m2": 2.51, "asymmetry": 0.03, "Vzz_axis": "at 69° to its shortest bond (to H)"}}}, "structure": {"cell": {"a": 4.603, "b": 11.391, "c": 3.883}, "sites": [["Lu", "4b", 0.25, 0.1334, 0], ["Ru", "4b", 0.25, 0.4068, -0.007], ["H", "4a", 0, 0, 0.6819], ["H", "4b", 0.25, 0.4027, 0.5392], ["H", "8c", 0.01, 0.1946, 0.4807]], "relaxed_in": "r²SCAN", "starting_structure": "a guess, made by putting other elements into another crystal's structure, and relaxing or resizing it with learned potentials"}, "ground_state": {"method": "r²SCAN", "program": "dft", "energy_above_hull_meV_per_atom": 0, "magnetic_order": "none"}, "notes_on_the_results": {"notes": ["At Ru, a coarser mesh of k-points changes the quadrupole coupling by 0.01 mm/s.", "By Löwdin's projections, Ru's d orbitals hold 7.53 electrons, and dxy + dx²−y² − (dxz + dyz)/2 − dz² is −0.25, with z along the axis of Vzz. These counts move charge from anions to cations, so they compare only between sites with like neighbours, and to about 0.03 electron. A positive imbalance makes Vzz more positive, but uneven p orbitals, which aren't counted, often outweigh it."]}, "run_times": {"this_property": ["r²SCAN single point with electric field gradients (12 atoms, 1,920 k-points): 32 s on 16 vCPUs (Intel Xeon).", "r²SCAN single point with electric field gradients (12 atoms, 864 k-points): 47 s on 4 vCPUs (Intel Xeon).", "r²SCAN single point (12 atoms, 864 k-points): 53 s on 4 vCPUs (Intel Xeon).", "Together these used 15 vCPU-minutes."]}}